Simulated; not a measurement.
{"formula": "TaOIBrCl", "space_group": "C2/m", "property": "relaxed structure and formation energy", "method": {"name": "r²SCAN+rVV10", "program": "dft", "known_error": "On crystals of molecules or chains in our tests, it missed measured formation enthalpies by 0.07 eV per atom and volumes by 3% on average. Its competing phases and elements may have used any of our builds. Put on one zero, their energies agreed within 0.13 meV per atom in nine of ten, but about one magnetic run in fifty ended in another state."}, "notes": ["The values with spin–orbit coupling rest on a further run, with no atom moved. All the others leave it out.", "The hull is built from a list of measured and predicted phases of these elements, in the same method. Most of those were relaxed by a learned potential and then loosely by DFT, which in a few left the potential's cell as it was.", "In our tests the cohesive energies of 22 transition metals missed by 0.4 eV per atom on average, and a compound carries its elements' errors in proportion.", "Our list of phases has no other structure of this formula, so none was compared.", "The gap of a halide in r²SCAN+rVV10 is typically 25 to 35% too narrow, by our tests."], "values": {"formation_energy_eV_per_atom": -1.662, "energy_above_hull_meV_per_atom": 5, "cohesive_energy_eV_per_atom": 4.75, "band_gap_eV": 1.76, "gap_is_direct": true, "least_direct_gap_eV": 1.76, "density_g_per_cm3": 5.49, "volume_Å3_per_atom": 26.55, "magnetic_order": "none", "formation_energy_with_spin_orbit_eV_per_atom": -1.657, "band_gap_with_spin_orbit_eV": 1.68, "least_direct_gap_with_spin_orbit_eV": 1.68, "dimensions_of_bonding": 1, "is_polar": false, "nearest_neighbours_Å": {"Ta–O": 1.92, "Ta–Cl": 2.28, "Ta–I": 2.65, "Ta–Br": 2.7}, "neighbours": {"Ta": "2 O at 1.92 Å (169° apart), 1 Cl at 2.28 Å, 1 I at 2.65 Å and 2 Br at 2.70 and 2.71 Å [TaO₂ClIBr₂ octahedron, angles 82 to 100°]", "O": "2 Ta at 1.92 Å (169° apart)", "I": "1 Ta at 2.65 Å", "Br": "2 Ta at 2.70 and 2.71 Å (98° apart)", "Cl": "1 Ta at 2.28 Å"}, "shortest_distances_of_other_pairs_Å": {"Ta–Ta": 3.82}, "lowest_mixture_of_other_formulas": [{"formula": "TaOBr2Cl", "space_group": "C2/m", "share_of_atoms": 0.333, "formation_energy_eV_per_atom": -1.794, "structure_is_from": "OQMD"}, {"formula": "TaOBrCl2", "space_group": "C2/m", "share_of_atoms": 0.333, "formation_energy_eV_per_atom": -1.94, "structure_is_from": "OQMD"}, {"formula": "TaI5", "space_group": "Pnma", "share_of_atoms": 0.2, "formation_energy_eV_per_atom": -0.528, "structure_is_from": "the Materials Project"}, {"formula": "TaO2I", "space_group": "Cmcm", "share_of_atoms": 0.133, "formation_energy_eV_per_atom": -2.373, "structure_is_by_analogy": true}], "energy_above_that_mixture_meV_per_atom": 5}, "structure": {"cell": {"a": 13.885, "b": 3.82, "c": 11.949, "beta": 123.07}, "sites": [["Ta", "4i", 0.1294, 0, 0.1979], ["O", "4i", 0.3805, 0, 0.8212], ["I", "4i", 0.355, 0, 0.3125], ["Br", "4i", 0.1022, 0, 0.9554], ["Cl", "4i", 0.1206, 0, 0.383]], "relaxed_in": "r²SCAN+rVV10", "before_relaxation": {"source": "a calculated one from the Open Quantum Materials Database", "space_group": "C2/m", "cell": {"a": 14.712, "b": 3.862, "c": 12.095, "beta": 120.69}, "sites": [["Ta", "4i", 0.1182, 0, 0.1926], ["O", "4i", 0.3899, 0, 0.8241], ["I", "4i", 0.3268, 0, 0.2937], ["Br", "4i", 0.0959, 0, 0.9544], ["Cl", "4i", 0.1047, 0, 0.3736]]}}, "notes_on_the_results": {"notes": ["DFT reaches this structure both by itself and after a learned potential has taken the relaxation's first steps. No distortion of lower symmetry was looked for, except any that an order of spins or orbitals brings, so the crystal may be unstable against one.", "Through its 2 O, 1 I, 2 Br and 1 Cl, Ta shares an edge with 1 Ta, and corners with 2 Ta (Ta–O–Ta 169°).", "The strongest bonds, judged by their lengths, form chains, and the shortest contact between those is Cl–Cl at 3.66 Å.", "The formation energy is relative to bcc Ta, O₂ molecules, solid I₂, solid Br₂ and Cl₂ molecules.", "No moments survive from a start with parallel spins.", "The band gap is direct, at Γ."]}, "run_times": {"relaxation_and_ground_state": ["The learned potential PET-MAD, first guess at the structure, which DFT may not use (10 atoms): 18 s on 4 vCPUs (AMD EPYC).", "r²SCAN+rVV10 single point, 3 runs (10 atoms): from 8 s (20 k-points) to 19 s (36 k-points, spin-polarised) on 4 vCPUs (Intel Xeon), summing to 44 s.", "r²SCAN+rVV10 relaxation, 2 runs (10 atoms): 7 s (36 k-points, 8 steps) and 10 s (160 k-points, 4 steps) on 16 vCPUs.", "r²SCAN+rVV10 relaxation, 2 runs (10 atoms, 20 k-points): 17 s (5 steps) and 21 s (6 steps) on 4 vCPUs (Intel Xeon).", "r²SCAN+rVV10 single point with band energies (10 atoms, 36 k-points, bands at 98 k-points): 12 s on 16 vCPUs (Intel Xeon).", "r²SCAN+rVV10 single point with band energies (10 atoms, 36 k-points, bands at 5 k-points): 11 s on 4 vCPUs (Intel Xeon).", "r²SCAN+rVV10+SOC single point with band energies (10 atoms, 20 k-points, bands at 11 k-points): 7 s on 16 vCPUs (Intel Xeon).", "Together these used 17 vCPU-minutes."]}}